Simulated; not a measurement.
{"formula": "C7H4IN", "space_group": "P2_1/c", "property": "relaxed structure and formation energy", "method": {"name": "r²SCAN+rVV10", "program": "dft", "known_error": "On molecular and organic crystals with hydrogen in our tests, none with a Hubbard U, it put 14 formation energies 0.1 eV per atom below their measured enthalpies, and made volumes 5% too small, on average. Its competing phases and elements may have used any of our builds. Put on one zero, their energies agreed within 0.13 meV per atom in nine of ten, but about one magnetic run in fifty ended in another state."}, "notes": ["The values with spin–orbit coupling rest on a further run, with no atom moved. All the others leave it out.", "The hull is built from a list of measured and predicted phases of these elements, in the same method. Most of those were relaxed by a learned potential and then loosely by DFT, which in a few left the potential's cell as it was.", "The formation energy leaves out zero-point energy, which matters with so much hydrogen.", "The cohesive energy is relative to free atoms, and not to free molecules.", "An organic compound can lie far above the hull and still keep, since its bonds change only over high barriers.", "The groups are judged by their atoms' distances, and leave out bonds to metals.", "A label such as C1 counts that element's sites, in the structure's order.", "The formation energy is relative to graphite, H₂ molecules, N₂ molecules and solid I₂.", "Our list of phases has no other structure of this formula, so none was compared.", "In a crystal of molecules, the gap in r²SCAN+rVV10 was typically 35 to 45% narrower than by G₀W₀ in our tests."], "structure": {"cell": {"a": 7.704, "b": 4.121, "c": 22.537, "beta": 107.22}, "sites": [["C", "4e", 0.0033, 0.0662, 0.4216], ["C", "4e", 0.0338, 0.7266, 0.8327], ["C", "4e", 0.0723, 0.1204, 0.6308], ["C", "4e", 0.1883, 0.1447, 0.4378], ["C", "4e", 0.217, 0.6447, 0.8493], ["C", "4e", 0.266, 0.1671, 0.9921], ["C", "4e", 0.2976, 0.0399, 0.4017], ["H", "4e", 0.0265, 0.1259, 0.2081], ["H", "4e", 0.08, 0.655, 0.0508], ["H", "4e", 0.2148, 0.1851, 0.6433], ["H", "4e", 0.4399, 0.1053, 0.4148], ["N", "4e", 0.326, 0.015, 0.0367], ["I", "4e", 0.3751, 0.6852, 0.2942]], "relaxed_in": "r²SCAN+rVV10", "before_relaxation": {"source": "a measured one from the Crystallography Open Database", "space_group": "P2_1/c", "cell": {"a": 7.683, "b": 4.16, "c": 22.607, "beta": 107.32}, "sites": [["C", "4e", 0.0051, 0.075, 0.4194], ["C", "4e", 0.037, 0.7008, 0.8322], ["C", "4e", 0.0666, 0.1025, 0.6324], ["C", "4e", 0.1882, 0.1532, 0.4362], ["C", "4e", 0.2174, 0.6189, 0.8491], ["C", "4e", 0.2637, 0.159, 0.9909], ["C", "4e", 0.2958, 0.0575, 0.4005], ["H", "4e", 0.0142, 0.176, 0.2036], ["H", "4e", 0.0685, 0.644, 0.0565], ["H", "4e", 0.1908, 0.1583, 0.6439], ["H", "4e", 0.4199, 0.1128, 0.4114], ["N", "4e", 0.318, 0.0159, 0.0333], ["I", "4e", 0.3751, 0.723, 0.2951]]}}, "values": {"formation_energy_eV_per_atom": 0.147, "energy_above_hull_meV_per_atom": 377, "cohesive_energy_eV_per_atom": 5.2, "band_gap_eV": 3.19, "gap_is_direct": false, "least_direct_gap_eV": 3.23, "density_g_per_cm3": 2.23, "volume_Å3_per_atom": 13.14, "magnetic_order": "none", "formation_energy_with_spin_orbit_eV_per_atom": 0.148, "band_gap_with_spin_orbit_eV": 3.13, "least_direct_gap_with_spin_orbit_eV": 3.17, "covalent_groups_of_non_metals_per_formula_unit": {"C7H4IN": 1}, "dimensions_of_bonding": 0, "is_polar": false, "nearest_neighbours_Å": {"C–H": 1.08, "C–N": 1.16, "C–C": 1.38, "C–I": 2.1}, "neighbours": {"C1, C2, C3 and C7": "1 H at 1.08 Å and 2 C at 1.38 to 1.40 Å (C–C–C 118 to 120°)", "C4": "3 C (2 at 1.40 and 1 at 1.42 Å)", "C5": "2 C at 1.39 Å (122° apart) and 1 I at 2.10 Å", "C6": "1 N at 1.16 Å and 1 C at 1.42 Å (N–C–C 179°)", "H1, H2, H3 and H4": "1 C at 1.08 Å", "N": "1 C at 1.16 Å", "I": "1 C at 2.10 Å"}, "lowest_mixture_of_other_formulas": [{"formula": "C", "share_of_atoms": 0.538}, {"formula": "NH4I", "space_group": "P4/nmm", "share_of_atoms": 0.462, "formation_energy_eV_per_atom": -0.499, "structure_is_from": "the Materials Project"}], "energy_above_that_mixture_meV_per_atom": 377}, "measured": ["Measured at 213 K: a = 7.683 Å, b = 4.160 Å, c = 22.607 Å and β = 107.32° (Merz, Crystal Growth & Design, 2006; COD 4508671). The relaxed volume is 0.9% smaller. In the measured cell, the relaxed fractional coordinates put every atom but H within 0.16 Å of its measured place, and every H within 0.24 Å. A measured place of H is often rough, above all where it was found with X-rays, which hardly see H and put it too near the atom that it is bonded to. One C atom's nearest N in the measured crystal lies at 1.10 Å, and in the relaxed one those two lie 1.16 Å apart. Either the calculation or the measurement may be at fault, since published coordinates are often much less sure than the cell."], "notes_on_the_results": {"notes": ["DFT reaches this structure both by itself and after a learned potential has taken the relaxation's first steps. No distortion of lower symmetry was looked for, except any that an order of spins or orbitals brings, so the crystal may be unstable against one.", "The strongest bonds, judged by their lengths, form separate C₇H₄NI groups, and the shortest contact between those is H–N at 2.48 Å. Between atoms other than H it is C–N at 3.43 Å.", "No moments survive from a start with parallel spins.", "The band gap is indirect, from the zone-boundary point k = (0.5, 0, 0) to Γ. The least direct gap lies at the zone-boundary point k = (0.5, 0, 0). Here k is in the reciprocal axes of the conventional cell."]}, "run_times": {"relaxation_and_ground_state": ["The learned potential PET-MAD, first guess at the structure, which DFT may not use (52 atoms): 28 s on 4 vCPUs (AMD EPYC).", "r²SCAN+rVV10 single point, 3 runs (52 atoms): from 6 s (15 k-points) to 14 s (18 k-points, spin-polarised) on 16 vCPUs (AMD EPYC), summing to 31 s.", "r²SCAN+rVV10 relaxation, 5 runs (52 atoms): from 9 s (18 k-points, 2 steps) to 44 s (15 k-points, 8 steps) on 16 vCPUs, summing to 1.9 min.", "r²SCAN+rVV10 single point with band energies, 3 runs (52 atoms, 18 k-points): from 9 s (bands at 11 k-points) to 33 s (bands at 48 k-points) on 16 vCPUs, summing to 55 s.", "r²SCAN+rVV10+SOC single point with band energies (52 atoms, 15 k-points, bands at 12 k-points): 36 s on 16 vCPUs (Intel Xeon).", "Together these used 65 vCPU-minutes."]}}